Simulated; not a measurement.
{"formula": "Pt2Ga2Bi", "space_group": "I4/mmm", "property": "plasma frequency and Fermi velocity", "method": {"name": "r²SCAN", "program": "The DFT code and BoltzTraP2 26.3.1", "known_error": "In our tests on 28 metals, its plasma frequencies missed the measured ones by 13% in the median and were mostly too high, most of all in the magnets Fe and FeSn, at 1.7 and 2.6 times the measured."}, "notes": ["BoltzTraP2 interpolated the bands from 525 irreducible k-points. The sums over the Fermi surface are at 300 K, without spin–orbit coupling. The plasma frequency is Drude's, unscreened. All electrons are taken to have one mean free path λ, which isn't calculated. Correlations that make electrons heavier are left out."], "values": {"plasma_frequency_eV": 6.17, "rms_fermi_velocity_1e5_m_per_s": 8.15, "resistivity_times_mean_free_path_1e-16_ohm_m2": 11.0, "lowest_plasma_frequency_eV": 4.77, "highest_plasma_frequency_eV": 6.76, "resistivity_times_mean_free_path_along_best_axis_1e-16_ohm_m2": 9.44, "resistivity_times_mean_free_path_along_worst_axis_1e-16_ohm_m2": 16.4}, "structure": {"cell": {"a": 3.896, "c": 12.275}, "sites": [["Pt", "4e", 0, 0, 0.3824], ["Ga", "4d", 0, 0.5, 0.25], ["Bi", "2a", 0, 0, 0]], "relaxed_in": "r²SCAN", "starting_structure": "a calculated one from the Alexandria database"}, "ground_state": {"method": "r²SCAN", "program": "dft", "energy_above_hull_meV_per_atom": 114, "magnetic_order": "none"}, "notes_on_the_results": {"notes": ["The plasma frequency is 6.76 eV in the ab plane and 4.77 along c, with a root mean square of 6.17. On their own k-mesh, these sums have 0.41 states per eV and atom at the Fermi level.", "The resistivity times λ is 9.44 × 10⁻¹⁶ Ω m² in the ab plane and 16.4 along c, with a harmonic mean of 11.0."]}, "run_times": {"this_property": ["r²SCAN single point with band energies, 4 runs (5 atoms, 512 k-points): from 8 s (bands at 87 k-points) to 23 s (bands at 320 k-points) on 4 vCPUs (Intel Xeon), summing to 71 s.", "r²SCAN single point with band energies (5 atoms, 512 k-points, bands at 525 k-points): 13 s on 16 vCPUs (AMD EPYC).", "BoltzTraP2, band interpolation and Boltzmann transport, 3 runs (5 atoms, 5 bands): from 7 s (87 irreducible k-points) to 10 s (525 irreducible k-points) on 4 vCPUs (AMD EPYC), summing to 27 s.", "Together these used 10 vCPU-minutes."]}}